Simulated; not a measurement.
{"series": "Ions by the loss of Me from MMe2(nBu), in the gas", "what_changes": "the central atom, M", "about": "These values are gathered from the members' own records, and the series may have further members that aren't given here. A pair of members is compared in the methods that have both. The methods disagree on it if two put it in opposite orders, each by more than any stated margin, and it's otherwise too close to tell if one is within that margin. Signs are counted likewise. A percentage is null where the mean size is within the margin. Agreement between methods doesn't show that they're right.", "quantities": [{"quantity": "the threshold at 0 K of dissociative attachment, with the electron on what is lost, in eV", "methods_and_checks": ["A threshold is the least energy that an electron has to bring for the parts at rest, with no barrier or resonance calculated, and a negative one means that the step gives out energy. Single points in PySCF, in a triple-zeta basis with diffuse functions (quadruple zeta for CCSD(T)), on ωB97X-D3(BJ) structures, with a shared spin–orbit shift and, unless the value is vertical, zero-point energy. A member may never have been made. Each ion has the lowest form that any start reached. Other isomers weren't searched for, and may lie lower. Thresholds of attachment aren't checked against measurements."], "members": [{"member": "e⁻ + AlMe2(nBu) → AlMe(nBu) + CH3⁻", "ωB97M-V": 3.62, "PBE0-D3(BJ)": 3.47, "r²SCAN-D4": 3.39, "B2GP-PLYP-D3(BJ)": 3.52, "CCSD(T)": 3.5}, {"member": "e⁻ + GaMe2(nBu) → GaMe(nBu) + CH3⁻", "ωB97M-V": 3.19, "PBE0-D3(BJ)": 3.19, "r²SCAN-D4": 3.11, "B2GP-PLYP-D3(BJ)": 3.23, "CCSD(T)": 3.21}, {"member": "e⁻ + InMe2(nBu) → InMe(nBu) + CH3⁻", "ωB97M-V": 2.7, "PBE0-D3(BJ)": 2.69, "r²SCAN-D4": 2.55, "B2GP-PLYP-D3(BJ)": 2.7, "CCSD(T)": 2.68}, {"member": "e⁻ + SiMe2(nBu) → SiMe(nBu) + CH3⁻", "ωB97M-V": 2.54, "PBE0-D3(BJ)": 2.91, "r²SCAN-D4": 2.94, "B2GP-PLYP-D3(BJ)": 2.76, "CCSD(T)": 2.63}], "agreement": {"margin": 0.05, "all methods": {"on_each_member's_sign": {"agree": 4, "disagree": 0}, "on_each_pair's_order": {"agree": 5, "disagree": 1}}, "PBE0-D3(BJ) against ωB97M-V": {"on_each_member's_sign": {"agree": 4, "disagree": 0}, "on_each_pair's_order": {"agree": 5, "disagree": 1}, "mean_difference": 0.0525, "mean_absolute_difference_as_percent_of_the_mean_size": 4.4, "mean_absolute_difference_in_changes_between_members_as_percent_of_their_mean_size": 42.1}, "r²SCAN-D4 against ωB97M-V": {"on_each_member's_sign": {"agree": 4, "disagree": 0}, "on_each_pair's_order": {"agree": 5, "disagree": 1}, "mean_difference": -0.015, "mean_absolute_difference_as_percent_of_the_mean_size": 7.1, "mean_absolute_difference_in_changes_between_members_as_percent_of_their_mean_size": 52.5}, "B2GP-PLYP-D3(BJ) against ωB97M-V": {"on_each_member's_sign": {"agree": 4, "disagree": 0}, "on_each_pair's_order": {"agree": 5, "disagree": 1}, "mean_difference": 0.04, "mean_absolute_difference_as_percent_of_the_mean_size": 3.0, "mean_absolute_difference_in_changes_between_members_as_percent_of_their_mean_size": 26.8}, "CCSD(T) against ωB97M-V": {"on_each_member's_sign": {"agree": 4, "disagree": 0}, "on_each_pair's_order": {"agree": 5, "disagree": 0, "too_close_to_tell": 1}, "mean_difference": -0.0075, "mean_absolute_difference_as_percent_of_the_mean_size": 2.1, "mean_absolute_difference_in_changes_between_members_as_percent_of_their_mean_size": 18.0}}}, {"quantity": "the threshold at 0 K of dissociative ionisation, in eV", "methods_and_checks": ["A threshold is the least energy that an electron has to bring for the parts at rest, with no barrier or resonance calculated, and a negative one means that the step gives out energy. Single points in PySCF, in a triple-zeta basis with diffuse functions (quadruple zeta for CCSD(T)), on ωB97X-D3(BJ) structures, with a shared spin–orbit shift and, unless the value is vertical, zero-point energy. A member may never have been made. Each ion has the lowest form that any start reached. Other isomers weren't searched for, and may lie lower. The check that follows covers only the members that are marked as within it. On 16 measured thresholds of dissociative ionisation (of halomethanes, three hydrides and three carbonyls), ωB97M-V is off by a mean of 0.25 eV (2.1%), which passes the limit of 3% that was set beforehand, as do its trends."], "members": [{"member": "e⁻ + AlMe2(nBu) → AlMe(nBu)⁺ + CH3 + 2 e⁻", "ωB97M-V": 9.14, "PBE0-D3(BJ)": 9.05, "r²SCAN-D4": 8.97, "B2GP-PLYP-D3(BJ)": 9.09, "CCSD(T)": 9.22}, {"member": "e⁻ + GaMe2(nBu) → GaMe(nBu)⁺ + CH3 + 2 e⁻", "ωB97M-V": 8.78, "PBE0-D3(BJ)": 8.66, "r²SCAN-D4": 8.59, "B2GP-PLYP-D3(BJ)": 8.71, "CCSD(T)": 8.87}, {"member": "e⁻ + InMe2(nBu) → InMe(nBu)⁺ + CH3 + 2 e⁻", "ωB97M-V": 8.27, "PBE0-D3(BJ)": 8.12, "r²SCAN-D4": 7.99, "B2GP-PLYP-D3(BJ)": 8.14, "CCSD(T)": 8.29}, {"member": "e⁻ + SiMe2(nBu) → SiMe(nBu)⁺ + CH3 + 2 e⁻", "ωB97M-V": 9.77, "PBE0-D3(BJ)": 9.7, "r²SCAN-D4": 9.58, "B2GP-PLYP-D3(BJ)": 9.75, "CCSD(T)": 9.91}], "agreement": {"margin": 0.05, "all methods": {"on_each_member's_sign": {"agree": 4, "disagree": 0}, "on_each_pair's_order": {"agree": 6, "disagree": 0}}, "PBE0-D3(BJ) against ωB97M-V": {"on_each_member's_sign": {"agree": 4, "disagree": 0}, "on_each_pair's_order": {"agree": 6, "disagree": 0}, "mean_difference": -0.107, "mean_absolute_difference_as_percent_of_the_mean_size": 1.2, "mean_absolute_difference_in_changes_between_members_as_percent_of_their_mean_size": 5.6}, "r²SCAN-D4 against ωB97M-V": {"on_each_member's_sign": {"agree": 4, "disagree": 0}, "on_each_pair's_order": {"agree": 6, "disagree": 0}, "mean_difference": -0.207, "mean_absolute_difference_as_percent_of_the_mean_size": 2.3, "mean_absolute_difference_in_changes_between_members_as_percent_of_their_mean_size": 6.8}, "B2GP-PLYP-D3(BJ) against ωB97M-V": {"on_each_member's_sign": {"agree": 4, "disagree": 0}, "on_each_pair's_order": {"agree": 6, "disagree": 0}, "mean_difference": -0.0675, "mean_absolute_difference_as_percent_of_the_mean_size": 0.8, "mean_absolute_difference_in_changes_between_members_as_percent_of_their_mean_size": 7.2}, "CCSD(T) against ωB97M-V": {"on_each_member's_sign": {"agree": 4, "disagree": 0}, "on_each_pair's_order": {"agree": 6, "disagree": 0}, "mean_difference": 0.0825, "mean_absolute_difference_as_percent_of_the_mean_size": 0.9, "mean_absolute_difference_in_changes_between_members_as_percent_of_their_mean_size": 7.6}}}, {"quantity": "the threshold at 0 K of dissociative attachment, with the electron on what remains, in eV", "methods_and_checks": ["A threshold is the least energy that an electron has to bring for the parts at rest, with no barrier or resonance calculated, and a negative one means that the step gives out energy. Single points in PySCF, in a triple-zeta basis with diffuse functions (quadruple zeta for CCSD(T)), on ωB97X-D3(BJ) structures, with a shared spin–orbit shift and, unless the value is vertical, zero-point energy. A member may never have been made. Each ion has the lowest form that any start reached. Other isomers weren't searched for, and may lie lower. Thresholds of attachment aren't checked against measurements."], "members": [{"member": "e⁻ + AlMe2(nBu) → AlMe(nBu)⁻ + CH3", "ωB97M-V": 2.66, "PBE0-D3(BJ)": 2.56, "r²SCAN-D4": 2.47, "B2GP-PLYP-D3(BJ)": 2.58, "CCSD(T)": 2.49}, {"member": "e⁻ + GaMe2(nBu) → GaMe(nBu)⁻ + CH3", "ωB97M-V": 2.19, "PBE0-D3(BJ)": 2.17, "r²SCAN-D4": 2.02, "B2GP-PLYP-D3(BJ)": 2.17, "CCSD(T)": 2.14}, {"member": "e⁻ + InMe2(nBu) → InMe(nBu)⁻ + CH3", "ωB97M-V": 1.48, "PBE0-D3(BJ)": 1.43, "r²SCAN-D4": 1.22, "B2GP-PLYP-D3(BJ)": 1.38, "CCSD(T)": 1.36}, {"member": "e⁻ + SiMe2(nBu) → SiMe(nBu)⁻ + CH3", "ωB97M-V": 2.22, "PBE0-D3(BJ)": 2.25, "r²SCAN-D4": 2.1, "B2GP-PLYP-D3(BJ)": 2.25, "CCSD(T)": 2.15}], "agreement": {"margin": 0.05, "all methods": {"on_each_member's_sign": {"agree": 4, "disagree": 0}, "on_each_pair's_order": {"agree": 5, "disagree": 0, "too_close_to_tell": 1}}, "PBE0-D3(BJ) against ωB97M-V": {"on_each_member's_sign": {"agree": 4, "disagree": 0}, "on_each_pair's_order": {"agree": 5, "disagree": 0, "too_close_to_tell": 1}, "mean_difference": -0.035, "mean_absolute_difference_as_percent_of_the_mean_size": 2.3, "mean_absolute_difference_in_changes_between_members_as_percent_of_their_mean_size": 11.8}, "r²SCAN-D4 against ωB97M-V": {"on_each_member's_sign": {"agree": 4, "disagree": 0}, "on_each_pair's_order": {"agree": 5, "disagree": 0, "too_close_to_tell": 1}, "mean_difference": -0.185, "mean_absolute_difference_as_percent_of_the_mean_size": 8.7, "mean_absolute_difference_in_changes_between_members_as_percent_of_their_mean_size": 12.3}, "B2GP-PLYP-D3(BJ) against ωB97M-V": {"on_each_member's_sign": {"agree": 4, "disagree": 0}, "on_each_pair's_order": {"agree": 5, "disagree": 0, "too_close_to_tell": 1}, "mean_difference": -0.0425, "mean_absolute_difference_as_percent_of_the_mean_size": 2.7, "mean_absolute_difference_in_changes_between_members_as_percent_of_their_mean_size": 12.6}, "CCSD(T) against ωB97M-V": {"on_each_member's_sign": {"agree": 4, "disagree": 0}, "on_each_pair's_order": {"agree": 5, "disagree": 0, "too_close_to_tell": 1}, "mean_difference": -0.102, "mean_absolute_difference_as_percent_of_the_mean_size": 4.8, "mean_absolute_difference_in_changes_between_members_as_percent_of_their_mean_size": 11.5}}}]}